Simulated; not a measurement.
{"formula": "CsU2O6", "space_group": "P-1", "property": "relaxed structure and formation energy", "method": {"name": "r²SCAN+U (U = 1 eV on uranium)", "program": "dft", "known_error": "On oxides and halides of Ce and uranium in our tests, it missed measured formation enthalpies by 0.04 eV per atom on average."}, "notes": ["A learned potential took the relaxation's first steps, and DFT finished it. No distortion of lower symmetry was looked for, except any that an order of spins or orbitals brings, so the crystal may be unstable against one.", "The hull is built from a list of measured and predicted phases of these elements, in the same method. Most of those were relaxed by a learned potential and then loosely by DFT, which in a few left the potential's cell as it was.", "The energies of the metals with a U, and of O₂, F₂ and Cl₂, each have a shift that is fitted to measured formation enthalpies.", "The states at the Fermi level are averaged over about 0.1 eV.", "A label such as Cs1 counts that element's sites, in the structure's order.", "The crystal's structure is within 0.1 Å of space group R-3.", "The formation energy is relative to bcc Cs, uranium's fitted energy and O₂'s fitted energy.", "The moments on uranium are the spins alone, without the orbital moment, which opposes the spin and is usually as large or larger. The real moments on uranium, and their order, may be quite different, or they may vanish.", "Uranium has no stable isotope, so this crystal is radioactive.", "r²SCAN+U can choose the wrong magnetic order, or give one to a crystal that really has none.", "With a U, an order of the f orbitals can distort a crystal far more than it really does."], "caution": "Some of these results are doubtful; see the notes after them.", "values": {"formation_energy_eV_per_atom": -3.194, "energy_above_hull_meV_per_atom": 0, "band_gap_eV": 0.0, "states_at_fermi_level_per_eV_per_atom": 0.16, "unenhanced_sommerfeld_coefficient_mJ_per_K2_per_mol_of_atoms": 0.37, "density_g_per_cm3": 7.02, "volume_Å3_per_atom": 18.53, "magnetic_order": "ferrimagnetic", "kind_of_order_is_decided_in_this_method": false, "net_moment_μB_per_formula_unit": 0.25, "dimensions_of_bonding": 3, "is_polar": false, "nearest_neighbours_Å": {"U–O": 1.93, "Cs–O": 3.08}, "neighbours": {"Cs1, Cs2 and Cs4": "12 O at 3.26 to 3.83 Å [2 more O at 3.96 to 4.05 Å]", "Cs3": "6 O at 3.08 to 3.17 Å [CsO₆ octahedron, angles 79 to 97°; 4 more O at 3.64 to 3.73 Å]", "U1, U2, U3, U5 and U6": "6 O at 1.93 to 2.28 Å [UO₆ octahedron, uneven bonds, angles 80 to 100°]", "U4 and U8": "6 O at 1.97 to 2.29 Å [UO₆ octahedron, uneven bonds, angles 86 to 99°]", "U7, U9 and U10": "7 O (2 at 1.94 to 1.98 and 5 at 2.25 to 2.48 Å, the nearest two 178 to 179° apart) [distorted UO₇ pentagonal bipyramid]", "O1, O16 and O22": "2 U (1 at 1.93 to 1.95 and 1 at 2.45 to 2.48 Å) (110 to 111° apart) and 2 Cs at 3.26 to 3.33 Å", "O2, O3, O6, O7, O15 and O21": "2 U at 2.05 to 2.20 Å (132 to 138° apart) and 2 Cs (1 at 3.15 to 3.33 and 1 at 3.55 to 3.76 Å)", "O4 and O13": "2 U (1 at 1.97 to 1.98 and 1 at 2.28 to 2.29 Å) (142 to 143° apart) and 3 Cs at 3.48 to 3.80 Å", "O5, O11, O14, O17, O18 and O20": "2 U (1 at 1.94 to 1.97 and 1 at 2.32 to 2.41 Å) (113 to 137° apart) and 2 Cs (1 at 3.08 to 3.34 and 1 at 3.56 to 3.83 Å)", "O8": "2 U at 2.01 and 2.24 Å (142° apart) and 3 Cs (1 at 3.46, 1 at 3.73 and 1 at 3.81 Å)", "O9, O12 and O19": "2 U (1 at 1.97 to 1.98 and 1 at 2.26 to 2.27 Å) (131 to 132° apart) and 2 Cs at 3.47 to 3.80 Å", "O10, O23 and O24": "3 U at 2.13 to 2.47 Å"}, "shortest_distances_of_other_pairs_Å": {"U–U": 3.63}, "lowest_mixture_of_other_formulas": [{"formula": "Cs2U2O7", "space_group": "Imma", "share_of_atoms": 0.611, "formation_energy_eV_per_atom": -2.987, "structure_is_by_analogy": true}, {"formula": "U2O5", "space_group": "C2/c", "share_of_atoms": 0.389, "formation_energy_eV_per_atom": -3.477, "structure_is_by_analogy": true}], "energy_above_that_mixture_meV_per_atom": -17}, "measured": ["Measured at an unlisted temperature, in space group R-3: a = 15.423 Å and c = 19.182 Å (Solid State Sciences 4, 1257, 2002; COD 1532149). The relaxed volume is 1.3% larger. The relaxed crystal is less symmetric than the measured one: its cell's shape differs by strains of up to 0.2%, and its atoms are displaced by up to 0.09 Å.", "Measured on Cs2U4O12 (α, rhombohedral): density 7.16 g/cm³ (directly measured density).", "Measured on Cs2U4O12 (phase not stated): formation enthalpy -5571.8 kJ/mol, or -3.2082 eV/atom (298.15 K).", "Measured on Cs2U4O12 (α): formation enthalpy -5571.8 kJ/mol (298.15 K, solution calorimetry cycle).", "Measured on Cs2U4O12 (phase not stated): formation enthalpy -5571.8 kJ/mol (298.15 K).", "Measured on CsU2O6 (R-3): volume 18.29 Å³/atom (diffraction)."], "structure": {"cell": {"a": 11.007, "b": 11.009, "c": 11.014, "alpha": 89.31, "beta": 89.3, "gamma": 89.52}, "sites": [["Cs", "2i", 0.1146, 0.1255, 0.6263], ["Cs", "2i", 0.1285, 0.6163, 0.1299], ["Cs", "2i", 0.3556, 0.8552, 0.8542], ["Cs", "2i", 0.3735, 0.3713, 0.3874], ["U", "1a", 0, 0, 0], ["U", "1e", 0.5, 0.5, 0], ["U", "1f", 0.5, 0, 0.5], ["U", "1g", 0, 0.5, 0.5], ["U", "2i", 0.0073, 0.238, 0.2599], ["U", "2i", 0.2408, 0.491, 0.7617], ["U", "2i", 0.249, 0.2136, 0.0011], ["U", "2i", 0.2625, 0.7407, 0.492], ["U", "2i", 0.2853, 0.9988, 0.2525], ["U", "2i", 0.4989, 0.7479, 0.2152], ["O", "2i", 0.0539, 0.1454, 0.9166], ["O", "2i", 0.07, 0.8885, 0.8509], ["O", "2i", 0.0723, 0.3604, 0.3821], ["O", "2i", 0.0998, 0.635, 0.811], ["O", "2i", 0.1193, 0.1168, 0.3247], ["O", "2i", 0.1191, 0.427, 0.6386], ["O", "2i", 0.135, 0.6144, 0.4283], ["O", "2i", 0.1359, 0.8128, 0.6031], ["O", "2i", 0.1583, 0.2983, 0.1311], ["O", "2i", 0.1741, 0.0194, 0.0811], ["O", "2i", 0.1749, 0.3785, 0.882], ["O", "2i", 0.1991, 0.8683, 0.3419], ["O", "2i", 0.3129, 0.5988, 0.6364], ["O", "2i", 0.3359, 0.1342, 0.8693], ["O", "2i", 0.3488, 0.569, 0.8897], ["O", "2i", 0.3513, 0.08, 0.4464], ["O", "2i", 0.3649, 0.1316, 0.1653], ["O", "2i", 0.3656, 0.8336, 0.1356], ["O", "2i", 0.3685, 0.341, 0.701], ["O", "2i", 0.382, 0.6735, 0.3762], ["O", "2i", 0.3949, 0.8504, 0.5706], ["O", "2i", 0.4172, 0.5518, 0.1459], ["O", "2i", 0.4196, 0.3257, 0.9809], ["O", "2i", 0.48, 0.9185, 0.3243]], "relaxed_in": "r²SCAN+U (U = 1 eV on uranium)", "before_relaxation": {"source": "a measured one from the Crystallography Open Database", "space_group": "R-3", "cell": {"a": 15.423, "c": 19.182}, "sites": [["Cs", "6c", 0, 0, 0.3537], ["Cs", "18f", 0.0038, 0.4948, 0.6209], ["U", "3a", 0, 0, 0], ["U", "9e", 0.5, 0, 0], ["U", "18f", 0.0137, 0.2389, 0.4869], ["U", "18f", 0.0755, 0.1731, 0.1648], ["O", "18f", 0.0125, 0.3904, 0.0394], ["O", "18f", 0.0282, 0.2652, 0.1453], ["O", "18f", 0.0376, 0.6029, 0.8036], ["O", "18f", 0.051, 0.1323, 0.8164], ["O", "18f", 0.0556, 0.1337, 0.061], ["O", "18f", 0.0767, 0.1973, 0.2705], ["O", "18f", 0.0772, 0.889, 0.5583], ["O", "18f", 0.0857, 0.5701, 0.0935]]}}, "notes_on_the_results": {"notes": ["The crystal's relaxation began in space group R-3 with 72 atoms in the primitive cell, and didn't keep that symmetry.", "Through its 6 to 7 O, each U shares edges with 0 to 3 U, and corners with 3 to 6 U. That count leaves out Cs.", "Another structure of this formula, one from the Materials Project in space group Imma, lies 1 meV per atom above the crystal, which counts as a tie, and its volume is about 6% larger.", "The relaxed crystal is itself among the listed phases, one from the Materials Project, and the Materials Project or the COD lists a sample in its space group.", "The magnetic order is undecided, since the lowest states are too close to rank with confidence.", "Occupations of the f shells' natural orbitals, out of 1 for each spin, with U = 1 eV on uranium: U4, majority 0.99, 0.26, 0.21, 0.20, 0.08 × 2, 0.07 and minority 0.20, 0.16 × 2, 0.08 × 2, 0.07, 0.00; U2, 0.43, 0.25, 0.22, 0.16, 0.13, 0.09, 0.01 in both spins; U1, majority 0.43, 0.25, 0.22, 0.16, 0.13, 0.09, 0.01 and minority 0.43, 0.24, 0.22, 0.15, 0.13, 0.09, 0.01; U3, majority 0.41, 0.24, 0.23, 0.16, 0.14, 0.09, 0.01 and minority 0.41, 0.24, 0.23, 0.15, 0.13, 0.10, 0.01. Other sites are left out. These 5f orbitals are found without spin–orbit coupling, which would mix them, so the real states are combinations of them.", "The electrons with a U may settle in several states, and this is the lowest that a search found in this cell. The orbitals with a U have less symmetry than the starting structure, and the atoms were free to follow.", "Any gap is under 0.05 eV. Its Fermi level lies less than 0.1 eV above a gap of about 0.5 eV, with 1 electron between them for every 72 atoms, and less than 0.1 eV below a gap of about 0.8 eV, with 1 hole between them for every 72 atoms.", "A further run with spin–orbit coupling didn't finish.", "The crystal comes out as a metal with its U, which suits insulators: a U favours moments, and an order of charges or orbitals that would open a gap can be missed."]}, "run_times": {"relaxation_and_ground_state": ["The learned potential PET-OMat, first guess at the structure, which DFT may not use (72 atoms): 18 s on 4 vCPUs (AMD EPYC).", "r²SCAN+U single point, 36 runs (72 atoms): from 3.1 min (4 k-points, spin-polarised, light settings) to 36 min (3×3×3 k-mesh, spin-polarised, light settings) on 16 vCPUs, summing to 9.8 h.", "r²SCAN+U single point, 28 runs: from 18 min (144 atoms, 12 k-points, spin-polarised, light settings) to 79 min (144 atoms, 16 k-points, spin-polarised, light settings) on 32 vCPUs, summing to 14 h.", "r²SCAN+U search for the lowest filling of the orbitals, 3 runs (72 atoms, spin-polarised, light settings): from 86 s to 35 min (both of those: 2 k-points) on 16 vCPUs, summing to 69 min.", "r²SCAN+U relaxation, 2 runs (72 atoms, spin-polarised): 78 min (36 k-points, 13 steps) and 1.9 h (32 k-points, 14 steps) on 32 vCPUs (Intel Xeon).", "r²SCAN+U single point, out of memory (144 atoms, 48 k-points, spin-polarised): 2.6 min on 32 vCPUs (Intel Xeon).", "r²SCAN+U single point with band energies, 2 runs (72 atoms, 96 k-points, spin-polarised): 30 min (bands at 84 k-points) and 37 min (bands at 130 k-points) on 32 vCPUs (Intel Xeon).", "r²SCAN+U single point with density of states (72 atoms, 16 k-points, 128-point k-mesh for the density of states, spin-polarised): 29 min on 16 vCPUs (Intel Xeon).", "r²SCAN+U+SOC single point with density of states, out of memory (72 atoms, 16 k-points, 128-point k-mesh for the density of states): 1.8 h on 32 vCPUs (Intel Xeon).", "Together these used 833 vCPU-hours."]}}